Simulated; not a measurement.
{"formula": "C6H11NO3S", "space_group": "C2", "property": "effective masses", "method": {"name": "r²SCAN+rVV10 without spin–orbit coupling or phonons, as the bare bands' conductivity masses, averaged over each edge's carriers at 300 K", "program": "The DFT code and BoltzTraP2 26.3.1"}, "notes": ["A carrier's mass is the harmonic mean over directions.", "The distance to the next band is the least at one k-point, among the states within 0.1 eV of the edge.", "A density-of-states mass gives the effective density of states at 300 K, and can lie under the conductivity mass where a band isn't parabolic.", "Coordinates of k are in the reciprocal axes of the conventional cell.", "The remaining notes are on the crystal's structure and ground state.", "In a crystal of molecules, the gap in r²SCAN+rVV10 was typically 35 to 45% narrower than by G₀W₀ in our tests."], "caution": "Some of these results are doubtful; see the notes after them.", "values": {"electron_mass_mₑ": 2.7, "electron_masses_by_direction_mₑ": {"at 2° from a": 1.7, "along b": 2.1, "at 2° from the normal to the ab plane": 32}, "electron_density_of_states_mass_mₑ": 3.1, "effective_density_of_conduction_states_at_300_K_per_cm3": 1.3e+20, "conduction_bottom_at": "zone-boundary point k = (1, 0, −0.5)", "distance_to_the_next_conduction_band_eV": 0.35, "hole_mass_mₑ": 14, "hole_masses_by_direction_mₑ": {"at 10° from the normal to the bc plane": 8.3, "along b": 15, "at 10° from c": 39}, "hole_density_of_states_mass_mₑ": 8.3, "effective_density_of_valence_states_at_300_K_per_cm3": 6e+20, "valence_top_at": "zone-boundary point k = (1, 0, 0)", "distance_to_the_next_valence_band_eV": 0.24}, "structure": {"cell": {"a": 9.599, "b": 7.994, "c": 11.291, "beta": 110.42}, "sites": [["C", "4c", 0.0841, 0, 0.1608], ["C", "4c", 0.1154, 0.4439, 0.9201], ["C", "4c", 0.1575, 0.2653, 0.6313], ["C", "4c", 0.1681, 0.918, 0.6429], ["C", "4c", 0.1659, 0.4648, 0.8073], ["C", "4c", 0.2315, 0.3042, 0.7702], ["H", "4c", 0.0161, 0.3658, 0.8924], ["H", "4c", 0.0476, 0.9229, 0.6177], ["H", "4c", 0.0396, 0.2411, 0.6133], ["H", "4c", 0.0709, 0.5115, 0.7278], ["H", "4c", 0.087, 0.5678, 0.9469], ["H", "4c", 0.1661, 0.3738, 0.5751], ["H", "4c", 0.1991, 0.803, 0.6063], ["H", "4c", 0.2038, 0.1862, 0.1149], ["H", "4c", 0.2215, 0.9195, 0.7452], ["H", "4c", 0.1897, 0.9383, 0.9392], ["H", "4c", 0.2246, 0.199, 0.829], ["O", "4c", 0.0416, 0.0592, 0.8721], ["O", "4c", 0.1117, 0.8402, 0.2004], ["O", "4c", 0.2239, 0.3641, 0.0234], ["N", "4c", 0.2089, 0.0781, 0.1651], ["S", "4c", 0.2322, 0.0899, 0.5715]], "relaxed_in": "r²SCAN+rVV10", "starting_structure": "a measured one from the Crystallography Open Database"}, "ground_state": {"method": "r²SCAN+rVV10", "program": "dft", "energy_above_hull_meV_per_atom": 159, "magnetic_order": "none"}, "notes_on_the_results": {"on_the_method": {"known_error": "We have no test on crystals of molecules or on bands as narrow as its holes', whose masses depend strongly on the functional, and whose real carriers often hop as small polarons."}}, "run_times": {"this_property": ["r²SCAN+rVV10 single point with band energies, 5 runs (44 atoms, 30 k-points): from 6 s (bands at 13 k-points) to 85 s (bands at 320 k-points) on 16 vCPUs, summing to 3.3 min.", "BoltzTraP2, band interpolation and Boltzmann transport (44 atoms, 4 bands, 226 irreducible k-points): 5 s on 4 vCPUs (AMD EPYC).", "Together these used 53 vCPU-minutes."]}}